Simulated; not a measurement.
{"formula": "RhIrPd", "space_group": "Pmmn", "property": "Mössbauer parameters", "of": {"nucleus": "193Ir"}, "method": {"name": "r²SCAN", "program": "dft", "known_error": "These runs use's own PAW data, which differ from the ground state's."}, "notes": ["Spin–orbit coupling is left out, which can move the gradients at and beside Ir. In our tests it moved some heavy elements' by next to nothing, and Bi's in Bi₂Se₃ by over half."], "values": {"sites": {"Ir": {"isomer_shift_mm_per_s": 0.4, "quadrupole_splitting_mm_per_s": -0.25, "Vzz_1e21_V_per_m2": -1.63, "asymmetry": 0.0, "Vzz_axis": "along b"}}}, "structure": {"origin_choice": 2, "cell": {"a": 2.718, "b": 3.84, "c": 8.191}, "sites": [["Rh", "2a", 0.25, 0.25, 0.2433], ["Ir", "2a", 0.25, 0.25, 0.9198], ["Pd", "2a", 0.25, 0.25, 0.5857]], "relaxed_in": "r²SCAN", "starting_structure": "a calculated one from the Alexandria database"}, "ground_state": {"method": "r²SCAN", "program": "dft", "energy_above_hull_meV_per_atom": 52, "magnetic_order": "none"}, "notes_on_the_results": {"notes": ["The parameters are for atoms at rest. Velocities are for the γ ray of 73 keV. The splitting has the sign of eQVzz, for the ground level's tabulated quadrupole moment Q of +751 mb (Stone, IAEA, INDC(NDS)-0833, 2021).", "By Löwdin's projections in the DFT code, Ir's d orbitals hold 7.81 electrons, and dxy + dx²−y² − (dxz + dyz)/2 − dz² is 0.00, with z along the axis of Vzz. These counts move charge from anions to cations, so they compare only between sites with like neighbours, and to about 0.03 electron. A positive imbalance makes Vzz more positive, but uneven p orbitals, which aren't counted, often outweigh it.", "The isomer shift is against Ir metal, from the density at the nucleus by a straight line that is fitted to the measured shifts of 7 sites. So few sites make the known error itself unsure, and five of them are complex ions, which we calculated in salts of our own choice."]}, "run_times": {"this_property": ["r²SCAN single point with electric field gradients (6 atoms, 4,410 k-points): 2.0 min on 4 vCPUs (Intel Xeon).", "r²SCAN single point with electric field gradients on a coarser k-mesh as a check (6 atoms, 2,184 k-points): 45 s on 4 vCPUs (Intel Xeon).", "r²SCAN single point (6 atoms, 1,050 k-points): 39 s on 4 vCPUs (Intel Xeon).", "Together these used 14 vCPU-minutes."]}}